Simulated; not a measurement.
{"formula": "Ag2ZnSiS4", "space_group": "Pc", "property": "second-order optical susceptibility", "method": {"name": "r²SCAN perturbation theory to third order, for the electrons at low frequency with the ions held", "program": "The DFT code, with our own scripts for the figures over directions", "known_error": "In our tests on 17 crystals with gaps over 1.5 eV in r²SCAN, a main entry was typically 15% from the one measured with infrared light and at worst 3 times it, in NaNO₂, and small entries were far rougher."}, "notes": ["The response has local fields but no excitons, and keeps r²SCAN's own gap, which is about 2.2 eV on its k-mesh, though a mesh can miss the band edges.", "d is half of χ⁽²⁾, in Voigt's notation with x along a, y along b and z normal to both. Symmetry, and Kleinman's at low frequency, gives the entries that aren't listed, and all change sign in the inverted crystal.", "A powder's d is Kurtz and Perry's root mean square over orientations, which ignores phase matching. The largest d is a size, without its sign.", "The remaining notes are on the crystal's structure and ground state.", "r²SCAN puts Cu's and Ag's filled d levels too high, so such a compound's gap is typically 0.6 to 1.1 eV too narrow, and can close."], "values": {"powder_d_pm_per_V": 7.39, "largest_d_with_pump_and_harmonic_polarised_alike_pm_per_V": 14.5, "light_polarised_for_that_d": "at θ = 82° from z and φ = 180° from x", "d_pm_per_V": {"d11": -13.7, "d12": 5.12, "d13": 5.03, "d32": -4.89, "d31": 3.53, "d33": 0.46}, "refractive_indices_for_light_polarised": {"along b": 2.377, "at θ = 5° from z and φ = 180° from x": 2.412, "at θ = 85° from z and φ = 0° from x": 2.443}, "miller_ratio_pm_per_V": 0.066}, "structure": {"cell": {"a": 6.427, "b": 6.551, "c": 10.162, "beta": 128.79}, "sites": [["Ag", "2a", 0, 0.1533, 0], ["Ag", "2a", 0.2337, 0.3202, 0.7472], ["Zn", "2a", 0.7421, 0.3143, 0.2419], ["Si", "2a", 0.4978, 0.1838, 0.4949], ["S", "2a", 0.1528, 0.1996, 0.4813], ["S", "2a", 0.4096, 0.3156, 0.2731], ["S", "2a", 0.6123, 0.1267, 0.0072], ["S", "2a", 0.8165, 0.3403, 0.7187]], "relaxed_in": "r²SCAN", "starting_structure": "a calculated one from the Materials Project"}, "ground_state": {"method": "r²SCAN", "program": "dft", "energy_above_hull_meV_per_atom": 0, "magnetic_order": "none"}, "notes_on_the_results": {"notes": ["Miller's ratio is the powder's d over the cube of the mean linear susceptibility. The run bounds its own numerical error at 0.18 pm/V in an entry of d."]}, "run_times": {"this_property": ["r²SCAN DFPT Raman tensors and χ⁽²⁾ with their ground state (16 atoms, 48 k-points, 480-point k-mesh for the field's response in a reduced basis): 61 min on 16 vCPUs (AMD EPYC)."]}}